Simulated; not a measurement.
{"formula": "MgHgSe2", "space_group": "P3m1", "property": "Bader charges", "method": {"name": "r²SCAN+rVV10, with Bader's analysis of the density", "program": "our DFT code", "known_error": "In our tests on over 100 crystals, our DFT code's and VASP's mean charges of an element differed by 0.01 e in the median, and by about 0.3 e at most, in perchlorates, where our DFT code's match a calculation with all the electrons."}, "notes": ["Sites are numbered by element in the order of the structure's list, and are given only where an element's atoms differ by 0.05 e or more.", "A Bader charge is not an oxidation state: in a salt it's usually smaller, and in an alloy it also counts how the atoms share the space.", "Our own script averages the atoms' charges, and gives any maximum of the density on a bond between two like atoms of a non-metal or metalloid to those atoms.", "The values leave out spin–orbit coupling.", "The remaining notes are on the crystal's structure and ground state.", "Without spin–orbit coupling, a narrow gap in r²SCAN+rVV10 of a compound of Sb, Te, Hg or Tl can be too wide as well as too narrow."], "values": {"mean_charges_e": {"Mg": 1.65, "Hg": 0.44, "Se": -1.04}, "charges_of_unlike_sites_e": {"Se1": -0.75, "Se2": -1.34}, "mean_basin_volumes_Å3": {"Mg": 7.0, "Hg": 26.6, "Se": 38.3}}, "structure": {"cell": {"a": 4.279, "c": 6.94}, "sites": [["Mg", "1a", 0, 0, 0], ["Hg", "1b", "1/3", "2/3", 0.4892], ["Se", "1a", 0, 0, 0.6283], ["Se", "1b", "1/3", "2/3", 0.106]], "relaxed_in": "r²SCAN+rVV10", "starting_structure": "a calculated one from the Open Quantum Materials Database"}, "ground_state": {"method": "r²SCAN+rVV10", "program": "our DFT code", "energy_above_hull_meV_per_atom": 38, "magnetic_order": "none"}, "run_times": {"this_property": ["Our DFT code, r²SCAN+rVV10 single point with Bader charges (4 atoms, 450 k-points): 12 s on 4 vCPUs (AMD EPYC)."]}}